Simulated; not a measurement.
{"material": "amorphous SiO₂/largely crystalline HfO₂ with an oxide layer of 50% B and 50% La", "family": "dipole layers between amorphous silica and largely crystalline hafnia", "design": {"dopant": "B", "codopant": "La", "share": 50}, "added_cations_1e14_per_cm2": {"B": 3.63, "La": 3.63}, "method": "Learned potentials made this structure. NEP89 quenched the two films, and PET-MAD relaxed them, and then, with every mass set to 25 u, melted the middle of the stack at 5000 K, held it at 3200 K for 4.5 ps, cooled it to 1400 K in 9 ps and then to 100 K, and relaxed it. r²SCAN at 500 eV (PAW, Γ point, dipole correction) then relaxed it for up to 12 steps, towards 0.12 eV/Å. Atoms tagged 0 stayed where the potentials put them, and those tagged 2 moved as one body. The undoped stacks' and crystalline oxides' values were calculated beforehand in the DFT code, with the same PAW files. A threshold shift is the vacuum step of a blank, which is the same stack with a layer of HfO₂, less this stack's.", "check_against_measurements": "This method missed its check: for six elements, differences between mean shifts were 0.32 V off, where 0.25 was allowed and predicting no change gives 0.44. That supports a large change's direction, and not its size. The other quantities are unchecked.", "limits": "There is no silicon channel, gate metal or fixed charge, and the layer was put at the interface by hand. The potentials have no explicit long-range electrostatics. PET-MAD's energies favour large dipoles more than r²SCAN's do, so it probably exaggerates differences between layers. The slab's free faces can set its gap. The melt's height is fixed by an assumed volume for each oxide, which the added thickness mostly repeats.", "note": "This is one small glass. Its step scatters from glass to glass by 0.6 to 1.2 V, depending on the layer, so only the mean of many is a prediction. A state's shares are as the DFT code divides it among the atoms, and another division would give other shares.", "zero_of_the_shifts": "The blank only adds HfO₂ to HfO₂, which should shift nothing, yet its vacuum step lies 0.26 ± 0.05 V from that of the stack with no layer, for an unknown cause. So the zero of these shifts is unsure by about that much, and those from the blank were mostly more negative than the measured ones.", "threshold_shift_of_all_cells_V": {"mean": -0.439, "standard_error": 0.071, "cells": 127, "mean_from_the_stack_with_no_layer": -0.179}, "r2SCAN": {"vacuum_step_hafnia_less_silica_eV": -1.737, "slab_gap_eV": 3.469, "highest_filled_state_shares": {"Si": 0.04, "O": 0.96, "Hf": 0.0, "La": 0.0, "B": 0.0}, "lowest_empty_state_shares": {"Si": 0.0, "O": 0.4, "Hf": 0.6, "La": 0.0, "B": 0.0}, "threshold_shift_V": 0.471, "largest_force_left_eV_per_angstrom": 0.097, "dopants": {"B": {"effective_coordination_number": 2.9, "oxygen_bond_angstrom": 1.373, "share_of_its_oxygens_on_Si": 0.09, "share_of_its_oxygens_on_Hf": 0.73}, "La": {"effective_coordination_number": 6.08, "oxygen_bond_angstrom": 2.458, "share_of_its_oxygens_on_Si": 0.36, "share_of_its_oxygens_on_Hf": 0.6}}, "Si_O_Si_bridges": 46, "oxygens_on_one_Si": 5, "O_O_bonds": 0}, "structure_from_the_learned_potentials": {"cell_angstrom": [10.5, 10.5, 29.0], "elements": "Si O Si O O O O O O Si O O Si O O O Si O O O Si O O O Si O O O O O Si O Si Si Si Si Si Si O O O O O Si Si O O O Si O O Si O Si Si O O Si O Si O O O O Si O O O O O Si O O O O Hf O O O O Hf O O Hf O Hf Hf O O O O O Hf O Hf O Hf O Hf Hf Hf O Hf O Hf O Hf O Hf O O Hf O O Hf O Hf O O O O O O Hf Hf Hf Hf O O O O Hf O O O O O O O O O Hf O O La O O B O B O O B O O O La B La O O O O La", "tags": "11010110011110111000000011111010111100011100100100101001100110111001000112222112122212121111211211121212221122211211221112111221122222221111221211111111111111111111", "positions_angstrom": [[8.539, 6.342, 11.386], [7.68, 0.042, 16.59], [9.562, 9.841, 6.464], [10.182, 7.061, 11.53], [8.583, 8.67, 5.856], [1.324, 4.054, 12.29], [1.349, 1.569, 11.991], [3.155, 3.699, 8.019], [9.185, 4.072, 5.759], [4.616, 4.031, 10.621], [2.167, 0.081, 9.951], [0.449, 9.559, 11.644], [8.188, 7.628, 9.412], [2.905, 9.26, 7.751], [3.987, 8.757, 10.285], [5.364, 3.393, 9.348], [2.693, 9.139, 9.364], [1.441, 1.63, 7.454], [7.373, 2.01, 5.938], [2.531, 6.176, 7.469], [7.741, 3.559, 6.39], [5.068, 5.57, 7.748], [2.299, 7.861, 5.528], [6.284, 1.317, 8.21], [1.725, 0.058, 11.527], [1.327, 2.993, 9.767], [9.408, 8.736, 9.575], [5.801, 4.21, 11.743], [6.446, 0.638, 14.083], [8.574, 0.166, 7.48], [6.6, 9.615, 13.578], [7.752, 3.458, 8.045], [3.984, 8.766, 11.962], [6.749, 2.646, 9.037], [7.331, 3.556, 11.746], [7.057, 2.096, 14.492], [7.122, 0.737, 6.953], [2.515, 6.272, 5.851], [0.587, 4.054, 7.474], [2.962, 10.003, 12.395], [7.715, 2.749, 13.119], [3.761, 5.298, 9.956], [2.121, 0.061, 5.55], [1.067, 1.28, 5.885], [8.273, 7.935, 13.961], [4.037, 5.784, 5.374], [10.129, 0.573, 5.551], [1.502, 8.066, 9.77], [3.575, 5.255, 8.303], [0.416, 9.106, 6.975], [8.422, 4.708, 11.579], [7.108, 8.424, 6.554], [8.194, 6.633, 13.044], [5.492, 5.781, 6.188], [1.964, 9.177, 6.425], [7.426, 7.533, 10.864], [5.431, 9.235, 12.544], [1.657, 3.068, 8.191], [7.347, 8.009, 8.114], [1.893, 2.97, 11.278], [8.847, 6.169, 9.611], [6.373, 9.893, 6.395], [3.381, 7.409, 12.549], [3.518, 3.02, 11.255], [0.107, 8.354, 10.581], [0.985, 2.749, 5.176], [1.237, 5.369, 5.303], [7.438, 2.487, 10.502], [6.233, 7.219, 5.922], [6.572, 4.59, 5.862], [0.334, 4.105, 5.873], [8.155, 9.342, 13.089], [2.204, 9.68, 17.763], [2.36, 8.216, 22.003], [0.597, 3.283, 23.818], [4.108, 7.103, 22.29], [5.854, 5.696, 21.804], [5.994, 4.11, 18.355], [4.066, 9.611, 19.637], [7.613, 0.476, 23.755], [5.972, 0.169, 19.722], [4.104, 3.287, 23.817], [0.603, 0.474, 23.761], [4.102, 1.852, 22.292], [5.444, 1.197, 17.923], [0.608, 7.1, 22.297], [9.446, 5.722, 19.673], [7.6, 3.286, 23.814], [0.419, 1.648, 19.975], [0.845, 4.474, 19.48], [0.62, 6.963, 20.216], [10.305, 5.05, 14.218], [9.351, 4.436, 23.391], [9.888, 6.76, 17.963], [9.24, 0.199, 19.597], [2.347, 0.44, 21.806], [0.72, 8.315, 18.507], [0.748, 0.776, 15.283], [10.41, 3.035, 18.386], [2.35, 4.435, 23.392], [2.371, 0.355, 19.643], [5.852, 2.967, 21.996], [9.933, 5.848, 15.962], [4.101, 5.727, 23.758], [0.598, 1.849, 22.289], [4.115, 8.535, 23.818], [5.802, 5.629, 19.649], [2.336, 7.0, 18.315], [5.854, 4.437, 23.386], [7.608, 8.536, 23.816], [5.859, 8.22, 21.995], [4.089, 8.045, 18.191], [0.736, 9.641, 20.002], [9.352, 5.696, 21.811], [2.366, 5.659, 19.784], [7.568, 1.438, 20.161], [9.362, 9.688, 23.387], [9.362, 8.217, 22.003], [0.1, 3.968, 16.648], [4.244, 0.415, 15.976], [7.619, 6.51, 20.097], [0.613, 8.532, 23.824], [2.439, 2.776, 15.322], [4.366, 2.928, 18.514], [2.326, 0.872, 16.318], [7.604, 1.852, 22.285], [5.861, 9.685, 23.387], [8.854, 4.011, 19.01], [5.741, 6.868, 18.072], [5.856, 0.443, 21.804], [7.6, 5.728, 23.764], [7.608, 7.103, 22.291], [4.105, 0.476, 23.76], [2.35, 2.964, 22.006], [9.357, 0.442, 21.8], [2.345, 5.691, 21.808], [9.648, 9.403, 18.057], [4.106, 1.655, 20.162], [4.18, 6.93, 20.111], [3.933, 4.401, 19.811], [0.602, 5.724, 23.768], [2.36, 9.685, 23.392], [7.5, 9.465, 19.522], [9.351, 2.97, 21.998], [5.842, 5.208, 16.013], [3.839, 7.027, 16.257], [9.352, 7.792, 15.145], [2.754, 6.402, 15.757], [1.457, 6.785, 15.688], [8.442, 1.111, 16.616], [5.431, 9.423, 17.41], [9.215, 1.452, 17.756], [5.09, 0.19, 16.995], [6.764, 8.339, 14.707], [2.391, 1.844, 18.116], [3.684, 3.996, 16.939], [7.734, 8.339, 17.199], [2.999, 3.92, 15.754], [0.136, 2.76, 14.254], [8.426, 1.979, 15.481], [7.954, 5.81, 16.27], [2.994, 5.127, 15.031], [6.026, 3.106, 15.149], [1.479, 6.23, 13.051]]}, "structure_after_r2SCAN": {"cell_angstrom": [10.5, 10.5, 29.0], "elements": "Si O Si O O O O O O Si O O Si O O O Si O O O Si O O O Si O O O O O Si O Si Si Si Si Si Si O O O O O Si Si O O O Si O O Si O Si Si O O Si O Si O O O O Si O O O O O Si O O O O Hf O O O O Hf O O Hf O Hf Hf O O O O O Hf O Hf O Hf O Hf Hf Hf O Hf O Hf O Hf O Hf O O Hf O O Hf O Hf O O O O O O Hf Hf Hf Hf O O O O Hf O O O O O O O O O Hf O O La O O B O B O O B O O O La B La O O O O La", "tags": "11010110011110111000000011111010111100011100100100101001100110111001000112222112122212121111211211121212221122211211221112111221122222221111221211111111111111111111", "positions_angstrom": [[8.507, 6.445, 11.37], [7.529, 0.232, 16.516], [9.562, 9.841, 6.464], [10.072, 7.298, 11.614], [8.583, 8.67, 5.856], [1.324, 4.177, 12.189], [1.411, 1.669, 12.01], [3.155, 3.699, 8.019], [9.185, 4.072, 5.759], [4.633, 4.073, 10.597], [2.174, 0.167, 9.938], [0.364, 9.773, 11.618], [8.182, 7.72, 9.418], [2.905, 9.26, 7.751], [3.927, 8.776, 10.256], [5.361, 3.403, 9.332], [2.64, 9.201, 9.359], [1.441, 1.63, 7.454], [7.373, 2.01, 5.938], [2.531, 6.176, 7.469], [7.741, 3.559, 6.39], [5.068, 5.57, 7.748], [2.299, 7.861, 5.528], [6.284, 1.317, 8.21], [1.716, 0.157, 11.509], [1.33, 3.012, 9.763], [9.296, 8.923, 9.615], [5.829, 4.3, 11.691], [6.423, 0.794, 13.936], [8.574, 0.166, 7.48], [6.56, 9.771, 13.44], [7.752, 3.458, 8.045], [3.962, 8.813, 11.92], [6.741, 2.65, 9.025], [7.352, 3.651, 11.674], [7.003, 2.246, 14.386], [7.122, 0.737, 6.953], [2.515, 6.272, 5.851], [0.587, 4.054, 7.474], [2.897, 10.002, 12.38], [7.758, 2.884, 13.059], [3.761, 5.328, 9.946], [2.121, 0.061, 5.55], [1.067, 1.28, 5.885], [8.19, 8.062, 13.84], [4.037, 5.784, 5.374], [10.129, 0.573, 5.551], [1.396, 8.197, 9.804], [3.575, 5.255, 8.303], [0.416, 9.106, 6.975], [8.436, 4.802, 11.5], [7.108, 8.424, 6.554], [8.046, 6.708, 13.003], [5.492, 5.781, 6.188], [1.964, 9.177, 6.425], [7.333, 7.535, 10.799], [5.396, 9.384, 12.418], [1.657, 3.068, 8.191], [7.347, 8.009, 8.114], [1.927, 3.045, 11.258], [8.97, 6.332, 9.63], [6.373, 9.893, 6.395], [3.453, 7.444, 12.554], [3.549, 3.07, 11.257], [0.004, 8.546, 10.605], [0.985, 2.749, 5.176], [1.237, 5.369, 5.303], [7.447, 2.529, 10.487], [6.233, 7.219, 5.922], [6.572, 4.59, 5.862], [0.334, 4.105, 5.873], [8.097, 9.445, 12.93], [2.091, 9.853, 17.556], [2.239, 8.385, 21.785], [0.476, 3.452, 23.6], [3.988, 7.272, 22.072], [5.733, 5.865, 21.586], [5.874, 4.279, 18.138], [3.938, 9.788, 19.44], [7.492, 0.645, 23.537], [5.848, 0.337, 19.5], [3.984, 3.456, 23.598], [0.482, 0.643, 23.543], [3.981, 2.021, 22.074], [5.312, 1.383, 17.714], [0.488, 7.269, 22.078], [9.339, 5.864, 19.458], [7.479, 3.455, 23.596], [0.329, 1.82, 19.803], [0.755, 4.647, 19.248], [0.501, 7.133, 20.002], [10.214, 5.221, 14.032], [9.23, 4.604, 23.173], [9.764, 6.914, 17.764], [9.114, 0.353, 19.407], [2.226, 0.608, 21.588], [0.601, 8.483, 18.293], [0.617, 0.924, 15.116], [10.344, 3.189, 18.183], [2.229, 4.604, 23.174], [2.245, 0.534, 19.423], [5.731, 3.136, 21.778], [9.817, 6.001, 15.77], [3.98, 5.896, 23.54], [0.477, 2.018, 22.071], [3.994, 8.704, 23.6], [5.688, 5.795, 19.425], [2.226, 7.182, 18.114], [5.732, 4.606, 23.168], [7.487, 8.704, 23.598], [5.738, 8.388, 21.777], [3.971, 8.223, 17.988], [0.627, 9.803, 19.792], [9.23, 5.864, 21.593], [2.257, 5.842, 19.574], [7.437, 1.608, 19.943], [9.24, 9.857, 23.169], [9.241, 8.386, 21.785], [-0.022, 4.118, 16.44], [4.146, 0.576, 15.761], [7.508, 6.658, 19.865], [0.492, 8.701, 23.606], [2.321, 2.934, 15.12], [4.244, 3.108, 18.297], [2.216, 1.019, 16.097], [7.483, 2.02, 22.067], [5.74, 9.854, 23.168], [8.775, 4.143, 18.814], [5.617, 7.029, 17.853], [5.735, 0.612, 21.586], [7.478, 5.897, 23.545], [7.487, 7.271, 22.073], [3.984, 0.645, 23.542], [2.229, 3.132, 21.788], [9.236, 0.611, 21.582], [2.224, 5.86, 21.59], [9.509, 9.546, 17.888], [3.983, 1.833, 19.947], [4.068, 7.106, 19.901], [3.814, 4.578, 19.593], [0.482, 5.893, 23.55], [2.239, 9.854, 23.174], [7.377, 9.625, 19.368], [9.23, 3.139, 21.78], [5.72, 5.391, 15.782], [3.718, 7.206, 16.053], [9.282, 7.961, 15.009], [2.62, 6.576, 15.591], [1.326, 6.965, 15.556], [8.341, 1.264, 16.508], [5.316, 9.602, 17.234], [9.157, 1.584, 17.613], [4.981, 0.367, 16.791], [6.7, 8.519, 14.587], [2.244, 2.021, 17.892], [3.556, 4.168, 16.735], [7.612, 8.478, 17.044], [2.859, 4.085, 15.559], [0.007, 2.918, 14.082], [8.343, 2.127, 15.386], [7.826, 5.992, 16.065], [2.834, 5.301, 14.858], [5.941, 3.26, 14.978], [1.449, 6.357, 12.891]]}, "run_times": ["melt and quench of 2 cells with the learned potential PET-MAD, 64 runs (164 atoms): 2,577 to 6,967 s each on 4 vCPUs (AMD EPYC, Intel Xeon).", "r²SCAN relaxation, 128 runs (164 atoms): 108 to 1,309 s each on 16 vCPUs (AMD EPYC, Intel Xeon).", "HSE06 single point, 4 runs (164 atoms): 462 to 639 s each on 16 vCPUs (AMD EPYC)."]}